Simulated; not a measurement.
{"film": "Rh", "face": "Rh(111)", "precursor": "Rh(acac)3", "co_reactants": ["HCHO"], "abbreviations": {"Hacac": "acetylacetone (enol), C5H8O2", "acac": "acetylacetonate, C5H7O2"}, "about": "A calculated cycle of thermal atomic layer deposition (ALD), in growth on one face of the film itself, so it says nothing of nucleation on another material. Its values are calculated, and use a measurement only where they say so. The precursor and the process may never have been tried, and volatility wasn't calculated. * marks an adsorbed species, (g) a gas and (s) a solid. Formulas show which atoms are joined, and no multiple bonds.", "caveat": "In rev-vdW-DF2's tests of this slab with Cl, CO and an adatom, a finer k-mesh than the energies' moved an energy of adsorption by up to 0.01 eV (0.6%), a wider cell (where the site was the same) by 0.04 eV (2.1%), and more held layers by 0.06 eV (3.0%), where the percentages are of those energies' mean size. The clean slab has no moment in rev-vdW-DF2, but r²SCAN+rVV10 has a magnetic state that is 3 meV an atom lower, which isn't used.", "series": ["Thermal ALD on Rh(111) with HCHO, in which the metal's precursor changes", "Thermal ALD on Rh(111) from Rh(acac)3, in which the co-reactant changes", "Thermal ALD from Rh(acac)3 and HCHO, in which the film or its face changes"], "conditions": "Rh(acac)3 at 10 Pa for 2 s, then HCHO at 100 Pa for 10 s, each followed by 5 s in vacuum.", "method": {"slab": "The slab was cut from the crystal at rev-vdW-DF2's lattice (a = 3.811 Å), and is 6.6 Å thick, with its lowest 50% of atoms held.", "dft": "Plane-wave PAW DFT in our DFT code. Each adsorbed fragment and each step was calculated alone on a slab about 11 to 14 Å wide. Learned potentials proposed poses and paths, and rev-vdW-DF2 gave the structures and the adsorbates' harmonic vibrations. r²SCAN+rVV10, optB88-vdW and RPBE are single points on those. optB88-vdW is close kin to rev-vdW-DF2, so their agreement shows little. RPBE has no dispersion, and can leave a molecule unbound on those structures, which acts as a false barrier to its landing, so its kinetics means little for bulky precursors. r²SCAN+rVV10 would make this slab a magnet, so for states with a moment it ran without spin, and rev-vdW-DF2's change with spin was added. ", "network": "The steps were listed by rule: the loss of each ligand, the scissions of small fragments, chosen transfers of H and of ligands, and the ways to volatile products. A step outside that list may be faster. A metal complex or silane that any of our cycles doses is taken only in the pose in which it lands, even where a step makes it on the face. Some have a form that is lower by 0.2 to about 2 eV, so such a step can be far too slow. A larger ligand breaks down only by the one or two routes that a rough search with the learned potential PET-MAD found easiest, and takes H in one order. That choice matters: for one Ru precursor, adding other cycles' carbon fragments cut the growth 7 to 600 times, and the precursor's own deposition thousands of times.", "rates": "Harmonic transition-state theory, on the adsorbates' own modes less a saddle's lowest, with those under 50 cm⁻¹ raised to that, and ideal gases with their full entropy. There's no tunnelling, and equivalent paths count once. Diffusion and a molecule's landing in its adsorbed state are assumed to have no barrier. An atom joins or leaves a solid, with no barrier, as a bare adatom. On a flat face a lone one usually lies well above the solid, so the last ligand may leave more easily at a real step or island. A metal atom can also do so with one of the face's O, as at a kink, and in a further run with one halogen. Either can give etching, which may or may not be real. Where DFT's layers of a compound film's own elements, or of Al or Zn, gather into islands, atoms also pass straight between those and the solids, which can speed etching as well as growth, though a step's values are a lone adatom's. Other atoms first have to leave theirs.", "simulation": "Our own mean-field rate equations, with 15 sites a nm² and nothing fitted to measurements, ran from the clean face for up to 100 cycles. Residues can go on building up for thousands, so even a growth that isn't marked as still changing may later fall, or stop. By-products never return, one with a metal, Si or B but no C or H leaves no faster than its vapour pressure in that functional allows (where it isn't also a reactant, and the calculated solids and 100 Pa of O2 can make it up; RPBE's is often many powers of ten above the others', and can give false etching), and the face keeps its structure. In a cycle, residues stay on top and block the face, and a solid that their chemical potentials favour is only noted. The precursor was also run by itself, on the steps that all its cycles on this face share, and once more with its metal's carbides, nitrides, oxides and phosphides free to grow and one atomic layer of the film within reach. Any carbon of its own can also become graphite, with no barrier, in a third such run, and in no other. In those three its own O, and its N except on a nitride, are crowded as its other fragments are. No other solid has a surface of its own, so the model can miss the growth of an oxide that ends a real window. The cycles ended sooner only where they repeated exactly, or were very slow to integrate. Any others are marked as still changing if their deposit varied by over 5% plus 0.005 atoms a nm² in the last 30, unless they swing. A swing's mean can depend on the time steps. Bare foreign adatoms that are under 1e-20 a site name no solid, unless the face also holds islands of them, or bare carbon chains.", "crowding": "A fragment's binding weakens as in DFT's layers of it, or of one with the same two or more atoms other than H, and steeply beyond the densest, which a small cell can make too sharp for a large ligand. Any other, and NH3, is raised by the layer's spreading pressure times its van der Waals footprint, and if it's volatile by at most its binding. Any attraction in DFT's layers is left out, unless single atoms gather into islands. A gas with a calculated vapour pressure counts as volatile above 1e-4 Pa, a sharp switch that can itself start or stop the growth. Only this cycle's own layers lend their curves, so another cycle on this face may crowd the same fragment differently. A molecule that may lie on top of the layer takes almost no room, so one that evaporates slowly can pile up past a layer. A metal complex's saddle is raised as its reactants are, and any other by the mean of its two sides. There are no hydrogen bonds between unlike species, so NH3 and H2O are hindered too much. In 5678 of our rev-vdW-DF2 calculations of a fragment or a saddle in a layer of another, made after this rule was chosen, the mean rise was 0.52 eV, and 0.80 eV by this rule, whose mean error was 0.50 eV (77% of the rises' mean size). 40% of those layers were of O, CO, Cl or F, and 75% on pure metals. A full layer can jam, since a step's products need their whole size in it, which can give a false lack of growth. Growth can be very sensitive to those sizes: making one residue 7% smaller cut one cycle's a hundredfold, and giving fragments that differ only in H their own sizes, in place of one, moved some onsets by over 200 K, in several functionals alike. The model also assumes that H crowds only H, that bare metal atoms crowd only each other, that a co-reactant's own O, N, halogen, Si, B, Al or Zn species crowd only each other (but for O beside a halide or oxide precursor), and that all the rest crowd each other. In DFT's layers those groups do crowd each other. The assumption stands in for a real layer's defects and for reactions on top of it, so the groups' amounts can add up to more than a real face holds. One further run has a single group. Where a layer was calculated in two cells, and its lone fragment binds more strongly in the wider one than in the narrower, that gain is left out, as is any smaller repulsion."}, "checks_against_measurements": ["This model missed our pass mark against published processes (70% of each outcome right, and temperatures within 50 K, better than guessing their median and 75% in order). So did an earlier version, whose cases guided its changes. It ran at its own doses, on flat faces, and is fitted to no case, but wasn't built blind to any. Growth counted, self-limited or not, at any temperature that the paper tried, unless one foreign solid stayed favoured. The figures are rev-vdW-DF2's. Its new cases are too few for a pass. Of 6 processes that grew the metal, it grew it in 3, but all of those are just old cases with one more dose. In 6 that grew an oxide or a nitride, it grew no metal, but nothing else either. For 7 precursors, its temperatures of decomposition were a mean 219 K from the published ones (42% of the absolute temperature; +162 K with its sign), or 120 K (23%; +40 K) if their carbon can become graphite, against 85 K for guessing their median. Many of the published ones are only upper bounds, and one is disputed. On the old cases, which are no test of the changes, it grew the metal in 19 of the 24 that did (RPBE in 4, and rev-vdW-DF2 in 2 if every adsorbate crowds every other), and wrongly in 3 of the 11 that didn't. It was off by 78 K (16%; +58 K) in 18 lowest reported temperatures of growth, against 47 K for guessing, and by 267 K (50%; +255 K) in 8 of decomposition, or 126 K (24%; +37 K) with graphite, against 86 K. Temperatures outside 50 to 650 °C count as those ends, and without graphite 9 of the 15 precursors didn't decompose below 650 °C. Most of the processes that grew the metal burn the ligands of Ru, Rh or Ir, and none confirms the model's growth from a chloride, or of a silicide or an aluminide.", "Against the tabulated enthalpies of 26 whole reactions of 12 precursors (halides, carbonyls and RuO₄), for each molecule of precursor, the mean absolute error was 1.57 eV (47% of the mean size) in rev-vdW-DF2, 1.59 (47%) in r²SCAN+rVV10, 1.94 (57%) in optB88-vdW and 1.76 (52%) in RPBE. Every one was too far uphill in every method, so the methods' spread doesn't show this error. VASP repeated three of them in all but RPBE, and was a further 0.05 to 0.36 eV uphill (2% to 13% of the error). In rev-vdW-DF2, 93 differences between them of over 0.3 eV (5.1 on average) were 15% off, and 95% had the right sign. So rev-vdW-DF2 missed our pass mark (0.5 eV and 15%). For 3 that burn two precursors' ligands, the mean absolute error was 5.53 eV (8.9% of the mean size) in rev-vdW-DF2, 4.46 (7.1%) in r²SCAN+rVV10, 5.67 (9.1%) in optB88-vdW and 4.88 (7.8%) in RPBE. So rev-vdW-DF2 missed our pass mark (the same).", "Against 15 barriers of small molecules on Ru, Rh, Ir and NiAl, derived from measurements (three are those of functionals that match molecular beams, one of them RPBE), the mean absolute error was 0.41 eV (46% of the mean size) in rev-vdW-DF2, 0.50 (55%) in r²SCAN+rVV10, 0.35 (39%) in optB88-vdW and 0.16 (18%) in RPBE. On average rev-vdW-DF2 put the 7 from the gas 0.56 eV (77%) too low, the 5 splittings on the surface 0.29 eV (31%) too low and the 3 recombinations 0.28 eV (22%) too high. In rev-vdW-DF2, 29 differences between them of over 0.2 eV (0.87 on average) were 58% off, and 86% had the right sign. So rev-vdW-DF2 missed our pass mark (0.2 eV and 25%, with differences under 50% off and 85% right in sign). RPBE met it. Trends between faces are barely tested. No measured case had a halogen, a precursor or a large ligand, or was on Mo or a silicide.", "Against 9 binding energies of H, O and small molecules on Ru, Rh and Ir, derived from measurements, the mean absolute error was 0.33 eV (29% of the mean size) in rev-vdW-DF2, 0.49 (43%) in r²SCAN+rVV10, 0.33 (29%) in optB88-vdW and 0.29 (25%) in RPBE. In rev-vdW-DF2, all of them were too strong. RPBE's error is mostly that of NH₃ and two alkanes, which it binds too weakly or not at all. In rev-vdW-DF2, 7 differences between them of over 0.2 eV (0.61 on average) were 25% off, and 100% had the right sign. So rev-vdW-DF2 missed our pass mark (0.2 eV and 25%, with differences under 50% off and 85% right in sign). Trends between faces are barely tested. No measured case had a halogen, a precursor or a large ligand, or was on Mo or a compound."], "this_network": {"fragments": 53, "steps": {"with a saddle": 77, "with an estimated top": 3}, "layers": 11}, "how_steps_are_given": "Each functional's list is the reaction energy and the barrier (electronic, in eV), and log10 of the rate constant per second at 200, 300 and 400 °C. All are for the bare face, and count from reactants that lie apart, so crowding changes them. A rate is the constant times each reactant's coverage, and a landing's is for one site at its dose's pressure. The bonds and the prefactor are rev-vdW-DF2's, and the prefactor goes with the electronic barrier at 300 °C. The lists of fastest steps rank only scissions, chosen transfers and desorption, and not additions or most other reverse steps, which may be faster.", "cycle": {"simulation": "rev-vdW-DF2's at 350 °C", "outcome": "self-limited growth, with solid C favoured", "its last cycle's balance for each Rh atom, to two figures, without traces but with side reactions, which an endless supply of gas can make huge": "Rh(acac)3(g) + 1.5e+06 HCHO(g) → Rh(s) + 0.84 CH2CO(g) + 2.1 C2H4(g) + 0.1 CO2(g) + 1.3 C2H2(g) + 1.5e+06 CO(g) + 1.5e+06 H2(g) + 1.4 CH4(g)", "route": "One closed route along that cycle's net flows, for one unit of Rh. Others run beside it, so its net reaction needn't be the balance.", "net": {"reaction": "Rh(acac)3(g) + 9 HCHO(g) → Rh(s) + 9/2 C2H4(g) + 15 CO(g) + 21/2 H2(g)", "electronic energy, and free energy at 200, 300 and 400 °C with each gas at 1 bar, in eV": {"rev-vdW-DF2": [14.12, -2.14, -4.98, -7.81], "r²SCAN+rVV10": [15.7, -0.56, -3.39, -6.23], "optB88-vdW": [13.4, -2.87, -5.7, -8.53], "RPBE": [10.72, -5.55, -8.38, -11.21]}, "agreement": "The functionals agree on the sign at 300 °C, where they differ by up to 4.99 eV, or 89% of its mean size.", "by_other_methods": {"about": "Enthalpy at 298 K, partly from measurement. The gases and the solid's free atoms are in each method, in Gaussians, with rev-vdW-DF2's vibrations. The atoms condense by their elements' measured enthalpies of sublimation (CRC Handbook, 2000), and a compound forms from its elements in rev-vdW-DF2. It has no spin–orbit coupling, whose lowering of a heavy atom would put deposition further downhill. No rate or simulation uses it. Against the tabulated enthalpies of 12 reductions of gaseous halides and oxides by H₂, the mean absolute error was 0.46 eV (20% of the mean size) in ωB97M-V, 0.55 (23%) in ωB97M(2) and 0.35 (15%) in CCSD(T). So ωB97M-V missed our pass mark (0.5 eV and 15%). On the 26 reactions by which the slabs' methods were checked, the mean absolute error was 0.72 eV (21% of the mean size) in ωB97M-V, 0.85 (25%) in ωB97M(2) and 0.32 (9.4%) in CCSD(T). On the 3 that burn ligands, the mean absolute error was 1.68 eV (2.7% of the mean size) in ωB97M-V, 1.68 (2.7%) in ωB97M(2) and 0.32 (2.1%) in CCSD(T) (on the 1 that gave a value). No scored case had Rh or Ir.", "enthalpy_at_25_°C_eV": {"ωB97M-V": 7.06, "ωB97M(2)": 7.12}}}, "doses": [{"dose": "Rh(acac)3", "sum": "Rh(acac)3(g) → Rh(s) + 6 CO(g) + 21/2 H2(g) + 9 C*", "steps": [{"step": "Rh(acac)3(g) → Rh(acac)3*", "rev-vdW-DF2": [-2.44, 0.0, 3.6, 3.6, 3.5], "r²SCAN+rVV10": [-3.27, 0.0, 3.6, 3.6, 3.5], "optB88-vdW": [-2.52, 0.0, 3.6, 3.6, 3.5], "RPBE": [1.55, 1.55, -21.9, -19.1, -17.1]}, {"step": "Rh(acac)3* → Rh(CH3C(O)CHC(CH2)O)(acac)2* + H*", "rev-vdW-DF2": [-1.2, 0.39, 10.1, 10.6, 10.9], "r²SCAN+rVV10": [-1.55, 0.33, 10.7, 11.1, 11.4], "optB88-vdW": [-1.04, 0.5, 8.9, 9.6, 10.1], "RPBE": [0.23, 0.5, 8.9, 9.6, 10.1], "bonds_at_the_saddle": "C–H 1.39 Å", "log10_prefactor": 14.0}, {"step": "Rh(CH3C(O)CHC(CH2)O)(acac)2* → Rh(acac)2* + CH3C(O)CHC(CH2)O*", "rev-vdW-DF2": [-0.39, 0.96, 4.5, 6.2, 7.5], "r²SCAN+rVV10": [-0.4, 1.09, 3.1, 5.1, 6.5], "optB88-vdW": [-0.33, 0.92, 5.0, 6.6, 7.8], "RPBE": [-0.82, 0.56, 8.7, 9.8, 10.5], "bonds_at_the_saddle": "Rh–O 2.72 Å", "log10_prefactor": 14.7}, {"step": "Rh(acac)2* → Rh(CH3C(O)CHC(CH2)O)(acac)* + H*", "rev-vdW-DF2": [-0.42, 0.42, 10.5, 11.1, 11.5], "r²SCAN+rVV10": [-0.53, 0.39, 10.7, 11.3, 11.7], "optB88-vdW": [-0.36, 0.47, 9.9, 10.6, 11.1], "RPBE": [-0.28, 0.41, 10.6, 11.2, 11.6], "bonds_at_the_saddle": "C–H 1.41 Å", "log10_prefactor": 14.8}, {"step": "Rh(CH3C(O)CHC(CH2)O)(acac)* → Rh(acac)* + CH3C(O)CHC(CH2)O*", "note": "Its top is the highest of several saddles.", "rev-vdW-DF2": [0.93, 1.29, 0.2, 2.7, 4.3], "r²SCAN+rVV10": [1.1, 1.36, -0.5, 2.1, 3.8], "optB88-vdW": [0.89, 1.26, 0.6, 2.9, 4.6], "RPBE": [0.27, 1.07, 2.7, 4.7, 6.0], "bonds_at_the_saddle": "Rh–O 2.47 Å", "log10_prefactor": 14.0}, {"step": "Rh(acac)* → Rh(CH3C(O)CHC(CH2)O)* + H*", "rev-vdW-DF2": [-0.53, 0.35, 9.9, 10.3, 10.6], "r²SCAN+rVV10": [-0.7, 0.29, 10.5, 10.8, 11.0], "optB88-vdW": [-0.42, 0.46, 8.8, 9.4, 9.8], "RPBE": [-0.15, 0.61, 7.1, 8.0, 8.7], "bonds_at_the_saddle": "C–H 1.40 Å", "log10_prefactor": 13.4}, {"step": "Rh(CH3C(O)CHC(CH2)O)* → Rh* + CH3C(O)CHC(CH2)O*", "rev-vdW-DF2": [0.39, 0.71, 5.3, 6.6, 7.6], "r²SCAN+rVV10": [0.37, 0.68, 5.6, 6.9, 7.8], "optB88-vdW": [0.41, 0.71, 5.3, 6.6, 7.6], "RPBE": [0.4, 0.77, 4.7, 6.2, 7.2], "bonds_at_the_saddle": "Rh–O 2.38 Å", "log10_prefactor": 12.9}, {"step": "CH3C(O)CHC(CH2)O* → CH2C(O)CHC(CH2)O* + H*", "times": "3", "rev-vdW-DF2": [-0.4, 0.26, 10.7, 10.9, 11.1], "r²SCAN+rVV10": [-0.52, 0.2, 11.3, 11.4, 11.6], "optB88-vdW": [-0.29, 0.39, 9.3, 9.8, 10.2], "RPBE": [-0.12, 0.52, 7.9, 8.7, 9.2], "bonds_at_the_saddle": "C–H 1.44 Å", "log10_prefactor": 13.2}, {"step": "CH2C(O)CHC(CH2)O* → CH2C(O)CHC(CH)O* + H*", "times": "3", "rev-vdW-DF2": [0.54, 1.13, 3.2, 5.1, 6.4], "r²SCAN+rVV10": [0.63, 1.24, 2.0, 4.1, 5.5], "optB88-vdW": [0.62, 1.2, 2.4, 4.4, 5.8], "RPBE": [0.38, 0.99, 4.7, 6.3, 7.4], "bonds_at_the_saddle": "C–H 1.58 Å", "log10_prefactor": 15.0}, {"step": "CH2C(O)CHC(CH)O* → CH2C(O)CHCO* + CH*", "times": "3", "rev-vdW-DF2": [-0.68, 0.52, 7.8, 8.7, 9.4], "r²SCAN+rVV10": [-0.86, 0.52, 7.8, 8.7, 9.4], "optB88-vdW": [-0.59, 0.6, 7.0, 8.1, 8.8], "RPBE": [-0.45, 0.65, 6.4, 7.6, 8.4], "bonds_at_the_saddle": "C–C 1.82 Å", "log10_prefactor": 13.3}, {"step": "CH2C(O)CHCO* → CH2C(CH)O* + CO*", "times": "3", "rev-vdW-DF2": [-0.26, 0.82, 5.4, 6.9, 7.9], "r²SCAN+rVV10": [-0.28, 0.91, 4.4, 6.1, 7.3], "optB88-vdW": [-0.23, 0.81, 5.5, 7.0, 8.0], "RPBE": [-0.44, 0.6, 7.7, 8.8, 9.6], "bonds_at_the_saddle": "C–C 1.83 Å", "log10_prefactor": 14.1}, {"step": "CH2C(CH)O* → CH2C(C)O* + H*", "times": "3", "rev-vdW-DF2": [-0.1, 0.45, 10.3, 10.9, 11.4], "r²SCAN+rVV10": [-0.17, 0.56, 9.1, 10.0, 10.6], "optB88-vdW": [-0.02, 0.47, 10.1, 10.8, 11.3], "RPBE": [-0.04, 0.23, 12.6, 12.9, 13.1], "bonds_at_the_saddle": "C–H 1.55 Å", "log10_prefactor": 14.9}, {"step": "CH2C(C)O* → CH2CO* + C*", "times": "3", "rev-vdW-DF2": [-0.29, 0.55, 8.4, 9.3, 10.0], "r²SCAN+rVV10": [-0.39, 0.65, 7.3, 8.5, 9.3], "optB88-vdW": [-0.27, 0.54, 8.5, 9.4, 10.1], "RPBE": [-0.27, 0.39, 10.1, 10.8, 11.2], "bonds_at_the_saddle": "C–C 1.99 Å", "log10_prefactor": 14.2}, {"step": "CH2CO* → CHCO* + H*", "times": "3", "rev-vdW-DF2": [-0.17, 0.5, 9.6, 10.3, 10.8], "r²SCAN+rVV10": [-0.14, 0.56, 8.9, 9.7, 10.3], "optB88-vdW": [-0.12, 0.55, 9.0, 9.8, 10.4], "RPBE": [-0.26, 0.4, 10.6, 11.2, 11.6], "bonds_at_the_saddle": "C–H 1.54 Å", "log10_prefactor": 14.7}, {"step": "CHCO* → CO* + CH*", "times": "3", "rev-vdW-DF2": [-1.19, 0.24, 11.0, 11.4, 11.7], "r²SCAN+rVV10": [-1.33, 0.2, 11.4, 11.8, 12.0], "optB88-vdW": [-1.13, 0.32, 10.1, 10.7, 11.0], "RPBE": [-1.11, 0.31, 10.2, 10.8, 11.1], "bonds_at_the_saddle": "C–C 1.59 Å", "log10_prefactor": 13.5}, {"step": "CO* → CO(g)", "times": "6", "rev-vdW-DF2": [2.1, 2.1, -5.7, -1.9, 0.7], "r²SCAN+rVV10": [2.3, 2.3, -7.8, -3.7, -0.8], "optB88-vdW": [2.0, 2.0, -4.6, -1.0, 1.5], "RPBE": [1.58, 1.58, -0.2, 2.7, 4.6], "log10_prefactor": 16.6}, {"step": "CH* → C* + H*", "times": "6", "rev-vdW-DF2": [0.28, 1.03, 3.5, 5.2, 6.4], "r²SCAN+rVV10": [0.17, 0.98, 3.9, 5.6, 6.8], "optB88-vdW": [0.35, 1.09, 2.8, 4.6, 5.9], "RPBE": [0.37, 1.1, 2.7, 4.5, 5.9], "bonds_at_the_saddle": "C–H 1.61 Å", "log10_prefactor": 14.2}, {"step": "2 H* → H2*, with no saddle by assumption", "times": "21/2", "note": "Many starts of H2* fell apart as they relaxed on the learned potential PET-MAD, so the simulation lets it split and rejoin with no saddle, beside any path that has one. DFT didn't test that.", "reaction_energy_eV": {"rev-vdW-DF2": 0.57, "r²SCAN+rVV10": 0.62, "optB88-vdW": 0.53, "RPBE": 0.53}}, {"step": "H2* → H2(g)", "times": "21/2", "rev-vdW-DF2": [0.47, 0.47, 9.4, 10.2, 10.7], "r²SCAN+rVV10": [0.65, 0.65, 7.4, 8.6, 9.3], "optB88-vdW": [0.39, 0.39, 10.3, 10.9, 11.3], "RPBE": [0.22, 0.22, 12.0, 12.3, 12.6], "log10_prefactor": 14.3}, {"step": "Rh* → Rh(s)", "reaction_energy_eV": {"rev-vdW-DF2": -1.55, "r²SCAN+rVV10": -1.62, "optB88-vdW": -1.47, "RPBE": -1.36}}]}, {"dose": "HCHO", "sum": "9 HCHO(g) + 9 C* → 9/2 C2H4(g) + 9 CO(g)", "steps": [{"step": "HCHO(g) → HCHO*", "times": "9", "rev-vdW-DF2": [-1.13, 0.0, 5.2, 5.1, 5.1], "r²SCAN+rVV10": [-1.4, 0.0, 5.2, 5.1, 5.1], "optB88-vdW": [-1.11, 0.0, 5.2, 5.1, 5.1], "RPBE": [-0.34, 0.0, 3.7, 3.3, 3.1]}, {"step": "HCHO* → HCO* + H*", "times": "9", "rev-vdW-DF2": [-0.52, 0.13, 13.0, 13.0, 13.1], "r²SCAN+rVV10": [-0.57, 0.11, 13.0, 13.1, 13.1], "optB88-vdW": [-0.43, 0.22, 12.1, 12.3, 12.5], "RPBE": [-0.49, 0.14, 13.0, 13.0, 13.1], "bonds_at_the_saddle": "C–H 1.40 Å", "log10_prefactor": 14.2}, {"step": "HCO* → CO* + H*", "times": "9", "rev-vdW-DF2": [-1.08, 0.34, 10.3, 10.8, 11.2], "r²SCAN+rVV10": [-1.15, 0.31, 10.7, 11.2, 11.5], "optB88-vdW": [-1.01, 0.39, 9.8, 10.4, 10.9], "RPBE": [-1.15, 0.35, 10.2, 10.8, 11.2], "bonds_at_the_saddle": "C–H 1.19 Å", "log10_prefactor": 13.9}, {"step": "CO* → CO(g)", "times": "9", "values": "as above"}, {"step": "C* + H* → CH*", "times": "9", "rev-vdW-DF2": [-0.28, 0.74, 5.5, 6.9, 7.8], "r²SCAN+rVV10": [-0.17, 0.82, 4.7, 6.2, 7.3], "optB88-vdW": [-0.35, 0.74, 5.5, 6.9, 7.9], "RPBE": [-0.37, 0.73, 5.6, 7.0, 8.0], "bonds_at_the_saddle": "C–H 1.61 Å", "log10_prefactor": 13.4}, {"step": "2 CH* → C2H2*", "times": "9/2", "rev-vdW-DF2": [0.46, 1.14, 0.6, 2.8, 4.3], "r²SCAN+rVV10": [0.57, 1.21, -0.1, 2.1, 3.7], "optB88-vdW": [0.4, 1.13, 0.7, 2.9, 4.4], "RPBE": [0.4, 1.13, 0.8, 2.9, 4.4], "bonds_at_the_saddle": "C–C 2.31 Å", "log10_prefactor": 12.8}, {"step": "C2H2* + H* → CH2CH*", "times": "9/2", "rev-vdW-DF2": [0.42, 0.63, 6.1, 7.3, 8.2], "r²SCAN+rVV10": [0.46, 0.67, 5.7, 7.0, 7.9], "optB88-vdW": [0.37, 0.64, 6.0, 7.3, 8.1], "RPBE": [0.35, 0.62, 6.2, 7.4, 8.3], "bonds_at_the_saddle": "C–H 1.50 Å", "log10_prefactor": 12.9}, {"step": "CH2CH* + H* → C2H4*", "times": "9/2", "rev-vdW-DF2": [0.07, 0.52, 7.1, 8.2, 8.9], "r²SCAN+rVV10": [0.17, 0.62, 6.1, 7.3, 8.2], "optB88-vdW": [-0.08, 0.48, 7.6, 8.6, 9.3], "RPBE": [-0.13, 0.49, 7.5, 8.5, 9.2], "bonds_at_the_saddle": "C–H 1.61 Å", "log10_prefactor": 12.8}, {"step": "C2H4* → C2H4(g)", "times": "9/2", "rev-vdW-DF2": [1.26, 1.26, 3.3, 5.4, 6.9], "r²SCAN+rVV10": [1.49, 1.49, 0.7, 3.3, 5.1], "optB88-vdW": [1.23, 1.23, 3.6, 5.7, 7.2], "RPBE": [0.51, 0.51, 11.2, 12.0, 12.5], "log10_prefactor": 16.5}]}]}, "competing_reactions": {"fastest_steps_of_each_reactant_and_ligand": {"Rh(acac)3*": [{"step": "Rh(acac)3* → Rh(CH3C(O)CHC(CH2)O)(acac)2* + H*", "values": "as above"}, {"step": "Rh(acac)3* → Rh(acac)2* + acac*", "note": "Its top isn't a converged saddle, but is held where a learned potential's was.", "rev-vdW-DF2": [-1.3, 0.82, 5.0, 6.5, 7.5], "r²SCAN+rVV10": [-1.54, 0.94, 3.7, 5.4, 6.6], "optB88-vdW": [-1.12, 0.77, 5.5, 6.9, 7.9], "RPBE": [-0.33, 0.83, 4.8, 6.4, 7.4], "log10_prefactor": 13.7}, {"step": "Rh(acac)3* → Rh(acac)3(g)", "rev-vdW-DF2": [2.44, 2.44, -4.0, 0.6, 3.9], "r²SCAN+rVV10": [3.27, 3.27, -12.9, -6.7, -2.4], "optB88-vdW": [2.52, 2.52, -4.8, 0.0, 3.3], "RPBE": [-1.55, 0.0, 13.0, 13.1, 13.1], "log10_prefactor": 22.1}], "HCHO*": [{"step": "HCHO* → HCO* + H*", "values": "as above"}, {"step": "HCHO* → HCHO(g)", "rev-vdW-DF2": [1.13, 1.13, 6.0, 7.9, 9.3], "r²SCAN+rVV10": [1.4, 1.4, 3.2, 5.6, 7.3], "optB88-vdW": [1.11, 1.11, 6.2, 8.1, 9.4], "RPBE": [0.34, 0.34, 13.0, 13.1, 13.1], "log10_prefactor": 17.9}, {"step": "HCHO* → CH2* + O*", "rev-vdW-DF2": [-0.33, 1.1, 2.1, 4.1, 5.5], "r²SCAN+rVV10": [-0.43, 1.14, 1.7, 3.7, 5.2], "optB88-vdW": [-0.24, 1.08, 2.3, 4.2, 5.6], "RPBE": [-0.23, 1.13, 1.8, 3.9, 5.3], "bonds_at_the_saddle": "C–O 2.04 Å", "log10_prefactor": 13.8}], "acac*": [{"step": "acac* → CH3C(O)CHC(CH2)O* + H*", "rev-vdW-DF2": [-0.29, 0.39, 10.5, 11.1, 11.4], "r²SCAN+rVV10": [-0.41, 0.32, 11.2, 11.6, 11.9], "optB88-vdW": [-0.25, 0.46, 9.8, 10.4, 10.9], "RPBE": [-0.26, 0.43, 10.1, 10.7, 11.2], "bonds_at_the_saddle": "C–H 1.42 Å", "log10_prefactor": 14.5}]}, "the_precursor_alone": {"about": "One dose and purge of the precursor on the clean face at 400 °C, in rev-vdW-DF2's simulation.", "gases_given_off_less_taken_up_per_nm2": {"H2(g)": 6.1, "CO(g)": 3.5, "Rh(acac)3(g)": -0.58}, "left_on_each_nm2": {"C*": 4.0, "C2*": 0.59}, "one_of_its_routes": "Rh(acac)3(g) → Rh(s) + 6 CO(g) + 21/2 H2(g) + 9 C*", "steps": [{"step": "Rh(acac)3(g) → Rh(acac)3*", "values": "as above"}, {"step": "Rh(acac)3* → Rh(CH3C(O)CHC(CH2)O)(acac)2* + H*", "values": "as above"}, {"step": "Rh(CH3C(O)CHC(CH2)O)(acac)2* → Rh(acac)2* + CH3C(O)CHC(CH2)O*", "values": "as above"}, {"step": "Rh(acac)2* → Rh(CH3C(O)CHC(CH2)O)(acac)* + H*", "values": "as above"}, {"step": "Rh(CH3C(O)CHC(CH2)O)(acac)* → Rh(acac)* + CH3C(O)CHC(CH2)O*", "values": "as above"}, {"step": "Rh(acac)* → Rh(CH3C(O)CHC(CH2)O)* + H*", "values": "as above"}, {"step": "Rh(CH3C(O)CHC(CH2)O)* → Rh* + CH3C(O)CHC(CH2)O*", "values": "as above"}, {"step": "CH3C(O)CHC(CH2)O* → CH2C(O)CHC(CH2)O* + H*", "times": "3", "values": "as above"}, {"step": "CH2C(O)CHC(CH2)O* → CH2C(O)CHC(CH)O* + H*", "times": "3", "values": "as above"}, {"step": "CH2C(O)CHC(CH)O* → CH2C(O)CHCO* + CH*", "times": "3", "values": "as above"}, {"step": "CH2C(O)CHCO* → CH2C(CH)O* + CO*", "times": "3", "values": "as above"}, {"step": "CH2C(CH)O* → CH2C(C)O* + H*", "times": "3", "values": "as above"}, {"step": "CH2C(C)O* → CH2CO* + C*", "times": "3", "values": "as above"}, {"step": "CH2CO* → CHCO* + H*", "times": "3", "values": "as above"}, {"step": "CHCO* → CO* + CH*", "times": "3", "values": "as above"}, {"step": "CO* → CO(g)", "times": "6", "values": "as above"}, {"step": "CH* → C* + H*", "times": "6", "values": "as above"}, {"step": "2 H* → H2*, with no saddle by assumption", "times": "21/2", "values": "as above"}, {"step": "H2* → H2(g)", "times": "21/2", "values": "as above"}, {"step": "Rh* → Rh(s)", "values": "as above"}]}, "by_thermodynamics": {"about": "Each reactant's most favourable overall reaction by itself or with the film, whatever its rate, among the calculated solids and this network's gases, by rev-vdW-DF2's free energy at 300 °C.", "Rh(acac)3": {"reaction": "Rh(acac)3(g) → Rh(s) + 27/4 C(s) + 3 CO2(g) + 21/4 CH4(g)", "electronic energy, and free energy at 200, 300 and 400 °C with each gas at 1 bar, in eV": {"rev-vdW-DF2": [-4.12, -9.22, -10.18, -11.11], "r²SCAN+rVV10": [-3.84, -8.94, -9.89, -10.83], "optB88-vdW": [-4.01, -9.11, -10.07, -11.0], "RPBE": [-4.95, -10.05, -11.01, -11.94]}, "agreement": "The functionals agree on the sign at 300 °C, where they differ by up to 1.12 eV, or 11% of its mean size."}, "HCHO": {"reaction": "HCHO(g) → 1/2 CO2(g) + 1/2 CH4(g)", "electronic energy, and free energy at 200, 300 and 400 °C with each gas at 1 bar, in eV": {"rev-vdW-DF2": [-1.35, -1.21, -1.19, -1.17], "r²SCAN+rVV10": [-1.45, -1.31, -1.29, -1.28], "optB88-vdW": [-1.33, -1.19, -1.17, -1.15], "RPBE": [-1.36, -1.22, -1.21, -1.19]}, "agreement": "The functionals agree on the sign at 300 °C, where they differ by up to 0.12 eV, or 10% of its mean size."}}, "decomposition_in_the_gas": {"method": "Single points in Gaussian bases in our DFT code, on PBE0-D3(BJ) structures, for the single steps that a search with the learned potential OrbMol-v2 found likeliest. Saddles have transition-state theory's rates, and bonds that break without one a ceiling, from rejoining at every collision. The rates are for 10 Pa of the vapour in 100 Pa of N2, and are forward ones alone, so less is lost where the products rejoin. Surfaces, chains and routes of several steps aren't counted, and can be far faster. Against 5 measured rates of silanes' and aluminium alkyls' eliminations at high pressure, the rates were off by a mean factor of 18.1 in ωB97M-V, 19.8 in PBE0-D3(BJ) and 86.0 in r²SCAN-D4. As free-energy barriers, in ωB97M-V, 8 differences between them of over 0.2 eV (0.68 on average) were 29% off, and 100% had the right sign. So ωB97M-V missed our pass mark (tenfold, with differences under 50% off and 85% right in sign). No transition metal's rate was checked, nor the slowing at low pressure. These rates aren't in the simulation.", "Rh(acac)3": {"fastest_at_400_°C": "Rh(acac)3 → Rh(acac)2 + acac", "log10 of a ceiling on the calculated channels' forward rate per second at 200, 300 and 400 °C": {"ωB97M-V": [-8.3, -3.0, 0.8], "PBE0-D3(BJ)": [-8.3, -2.9, 0.8], "r²SCAN-D4": [-11.1, -5.8, -1.7], "ωB97M(2)": [-11.8, -5.9, -1.7]}}, "HCHO": {"fastest_at_400_°C": "HCHO → CO + H2", "log10 of the calculated channels' forward rate per second at 200, 300 and 400 °C": {"ωB97M-V": [-27.2, -20.6, -16.0], "PBE0-D3(BJ)": [-26.6, -20.1, -15.5], "r²SCAN-D4": [-25.1, -18.9, -14.5], "ωB97M(2)": [-28.1, -21.3, -16.5], "CCSD(T)": [-27.1, -20.5, -15.9]}}}}, "simulated_growth": {"about": "Simulated every 25 °C. Growth is the metal's atoms a nm² in the last cycle, and counts from 0.15. It's unlimited, as in chemical vapour deposition, if it's over 30 or if a dose of the precursor by itself still deposits over a quarter as much after 200 to 1,900 s of it, on the shared steps, which lack any traps or routes that this cycle's add. That deposit may then still be changing, by tenfold or more. What one reactant deposits otherwise is named at about that share, and etching is a net loss of the metal. Such rates assume an endless supply of gas. Self-limited growth needn't be saturated, since the cycle may clear the residues that stop a reactant by itself. A window is where growth is self-limited, the metal's share of the deposit is within 9 at.% of the film's, the precursor doesn't go on depositing with its residues, and no foreign solid is named. One is named only if it's favoured at the end of every dose (in unlimited growth, of the precursor's), among the elements and the incomplete set of compounds, nearly all binary, that were calculated. The face also has to hold over one atom a nm² of each of its foreign elements, even if only in whole ligands, so a solid may be favoured within a window too. Of several, the one that gains most for each of its atoms is named, though another may be more stable. All four functionals put every checked deposition from a halide, a carbonyl or RuO4 too far uphill, by about half of its enthalpy's mean size, so a lack of growth, or etching, may be false even where they agree.", "doubt": "The precursor's carbon has no sink in the model's main runs, so any that stays shuts the face, and limits the growth by assumption. A lack of deposition by the precursor alone, or a window's upper end, is therefore no sign that it's stable. In the other limit, if its carbon can also become graphite with no barrier, which may be too easy, the precursor alone first goes on depositing at 225 °C in rev-vdW-DF2. Only bare C atoms and chains become graphite, so any other fragments can jam the face, and delay that by over 100 K.", "rev-vdW-DF2": {"outcomes": {"50 to 275 °C": "no growth of Rh, with solid C favoured", "300 to 575 °C": "self-limited growth, with solid C favoured", "600 to 650 °C": "no growth of Rh, with solid C favoured"}, "°C": [100, 150, 200, 250, 300, 350, 400], "Rh in a cycle": [0, 0, 0, 0.024, 0.17, 0.52, 0.54], "Rh from the precursor alone, with no sink for its carbon": [0, 0, 0, 0, 0, 0, 0], "Rh from the precursor alone, if its residues can form solids, and its carbon graphite, with no barrier": [0, 0, 0.063, 1.3, 15, 120, 770], "C left in broken ligands by its first dose": [8.2, 8.8, 8.0, 7.2, 6.6, 5.9, 5.2], "at_275_°C_where_the_cycles_give_no_growth": {"left_on_each_nm2": {"C*": 3.3, "CH*": 1.4, "CHC*": 0.22, "C2*": 0.15}, "most_limiting_step": "CH2CH* + H* → C2H4*, in the dose and purge of HCHO. Its barrier on the bare face is 0.52 eV. Made ten times faster both ways, it raises the growth a few cycles later from 0.069 to 0.28, the most of 25 tried that pile up no residue. Over the last 20 of 200 more cycles the mean growth is 0.28 with that haste, and 0.069 without."}}, "r²SCAN+rVV10": {"outcomes": {"50 to 250 °C": "no growth of Rh, with solid C favoured", "275 to 650 °C": "self-limited growth, with solid C favoured"}, "°C": [100, 150, 200, 250, 300, 350, 400], "Rh in a cycle": [0, 0, 0, 0.059, 0.43, 0.85, 0.81], "Rh from the precursor alone, with no sink for its carbon": [0, 0.0091, 0, 0, 0, 0, 0], "Rh from the precursor alone, if its residues can form solids, and its carbon graphite, with no barrier": [0, 0.02, 0.038, 0.66, 7.9, 73, 460], "C left in broken ligands by its first dose": [8.3, 8.5, 11, 7.8, 7.9, 7.7, 7.3], "at_250_°C_where_the_cycles_give_no_growth": {"left_on_each_nm2": {"CH*": 4.9, "CO*": 1.4, "C*": 0.92, "CHC*": 0.23}, "most_limiting_step": "CH2CH* + H* → C2H4*, in the dose and purge of HCHO. Its barrier on the bare face is 0.62 eV. Made ten times faster both ways, it raises the growth a few cycles later from 0.059 to 0.17, the most of 24 tried that pile up no residue. Over the last 20 of 200 more cycles the mean growth is 0.17 with that haste, and 0.059 without."}}, "optB88-vdW": {"outcomes": {"50 to 275 °C": "no growth of Rh, with solid C favoured", "300 to 550 °C": "self-limited growth, with solid C favoured", "575 to 650 °C": "no growth of Rh, with solid C favoured"}, "°C": [100, 150, 200, 250, 300, 350, 400], "Rh in a cycle": [0, 0, 0, 0.029, 0.23, 0.62, 0.54], "Rh from the precursor alone, with no sink for its carbon": [0.005, 0, 0, 0, 0, 0, 0], "Rh from the precursor alone, if its residues can form solids, and its carbon graphite, with no barrier": [0.0052, 0.014, 0.28, 5.0, 55, 430, 2500], "C left in broken ligands by its first dose": [8.8, 9.8, 8.0, 7.5, 7.0, 6.2, 5.3], "at_275_°C_where_the_cycles_give_no_growth": {"left_on_each_nm2": {"C*": 3.0, "CH*": 1.2, "C2*": 0.36, "CHC*": 0.31}, "most_limiting_step": "C2H2* → C2H2(g), in the dose and purge of HCHO. Its barrier on the bare face is 2.71 eV. Made ten times faster both ways, it raises the growth a few cycles later from 0.086 to 0.35, the most of 28 tried that pile up no residue. Over the last 20 of 200 more cycles the mean growth is 0.35 with that haste, and 0.086 without."}}, "RPBE": {"outcomes": {"50 to 650 °C": "no growth of Rh"}, "°C": [100, 150, 200, 250, 300, 350, 400], "Rh in a cycle": [0, 0, 0, 0, 0, 0, 0], "Rh from the precursor alone, with no sink for its carbon": [0, 0, 0, 0, 0, 0, 0], "Rh from the precursor alone, if its residues can form solids, and its carbon graphite, with no barrier": [0, 0, 0, 0, 0, 0, 0], "C left in broken ligands by its first dose": [0, 0, 0, 0, 0, 0, 0], "at_400_°C_where_the_cycles_give_no_growth": {"left_on_each_nm2": {"C*": 0.16}}}, "rev-vdW-DF2, if every adsorbate crowds every other": {"50 to 325 °C": "no growth of Rh, with solid C favoured", "350 to 600 °C": "self-limited growth, with solid C favoured", "625 to 650 °C": "no growth of Rh, with solid C favoured"}}, "one_simulated_cycle": {"about": "Cycle 4 of rev-vdW-DF2's simulation at 350 °C, on each nm². Only the largest amounts are given.", "doses": [{"dose": "Rh(acac)3", "gases_given_off_less_taken_up": {"H2(g)": 5.3, "CO(g)": 3.1, "Rh(acac)3(g)": -0.52}, "left_after_its_purge": {"C*": 3.8, "C2*": 0.93, "CH*": 0.15, "CHC*": 0.061}}, {"dose": "HCHO", "gases_given_off_less_taken_up": {"HCHO(g)": -790000, "CO(g)": 790000, "H2(g)": 790000, "C2H4(g)": 1.1, "CH4(g)": 0.73, "C2H2(g)": 0.69, "CH2CO(g)": 0.43}, "left_after_its_purge": {"C*": 1.3}}]}, "simulated_window_up_to_400_°C": {"rev-vdW-DF2": "none", "r²SCAN+rVV10": "none", "optB88-vdW": "none", "RPBE": "none", "agreement": "No functional has one.", "rev-vdW-DF2, if every adsorbate crowds every other": "none", "self-limited growth, without the window's other conditions": {"rev-vdW-DF2": "300 to 400 °C", "r²SCAN+rVV10": "275 to 400 °C", "optB88-vdW": "300 to 400 °C", "RPBE": "none"}}}